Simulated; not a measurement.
{"formula": "La2(HPO3)3·2H2O", "space_group": "P-1", "property": "relaxed structure and formation energy", "method": {"name": "r²SCAN", "program": "dft", "known_error": "On oxides and halides in our tests, it missed measured formation enthalpies by 0.07 eV per atom and volumes by 1% on average. Its competing phases and elements may have used any of our builds. Put on one zero, their energies agreed within 0.13 meV per atom in nine of ten, but about one magnetic run in fifty ended in another state."}, "notes": ["The hull is built from a list of measured and predicted phases of these elements, in the same method. Most of those were relaxed by a learned potential and then loosely by DFT, which in a few left the potential's cell as it was.", "The formation energy leaves out zero-point energy, which matters with so much hydrogen.", "A label such as La1 counts that element's sites, in the structure's order.", "The gap in r²SCAN is typically 20 to 30% too narrow, by our tests."], "structure": {"cell": {"a": 8.2, "b": 8.379, "c": 9.477, "alpha": 62.4, "beta": 68.06, "gamma": 75.33}, "sites": [["La", "2i", 0.0978, 0.0704, 0.1384], ["La", "2i", 0.3098, 0.7227, 0.5094], ["H", "2i", -0.026, 0.4762, 0.8701], ["H", "2i", 0.0671, 0.3905, 0.6113], ["H", "2i", 0.2608, 0.3277, 0.6034], ["H", "2i", 0.1714, 0.6117, 0.964], ["H", "2i", 0.2423, 0.3417, 0.3397], ["H", "2i", 0.4246, 0.5806, 0.1072], ["H", "2i", 0.4587, 0.8757, 0.8391], ["P", "2i", 0.1238, 0.2159, 0.3949], ["P", "2i", 0.3302, 0.9727, 0.7583], ["P", "2i", 0.5069, 0.3259, 0.8399], ["O", "2i", -0.0089, 0.8112, 0.4279], ["O", "2i", -0.0042, 0.7051, 0.7204], ["O", "2i", 0.0646, 0.6402, 0.0406], ["O", "2i", 0.1737, 0.4348, 0.5946], ["O", "2i", 0.1669, 0.0238, 0.884], ["O", "2i", 0.2273, 0.0472, 0.372], ["O", "2i", 0.2722, 0.8461, 0.7142], ["O", "2i", 0.3355, 0.2609, 0.9726], ["O", "2i", 0.3493, 0.8226, 0.1909], ["O", "2i", 0.4087, 0.1412, 0.6109], ["O", "2i", 0.4817, 0.4597, 0.6694]], "relaxed_in": "r²SCAN", "before_relaxation": {"source": "a calculated one from the Materials Project", "space_group": "P-1", "cell": {"a": 8.149, "b": 8.838, "c": 9.638, "alpha": 63.02, "beta": 67.33, "gamma": 72.11}, "sites": [["La", "2i", 0.0974, 0.0582, 0.1478], ["La", "2i", 0.3375, 0.7414, 0.4976], ["H", "2i", 0.025, 0.4214, 0.9307], ["H", "2i", 0.0774, 0.3646, 0.6317], ["H", "2i", 0.128, 0.4568, 0.7069], ["H", "2i", 0.1724, 0.6138, 0.9744], ["H", "2i", 0.216, 0.3274, 0.3534], ["H", "2i", 0.4474, 0.5923, 0.0957], ["H", "2i", 0.4671, 0.8731, 0.8387], ["P", "2i", 0.1059, 0.2069, 0.4009], ["P", "2i", 0.3338, 0.9695, 0.7595], ["P", "2i", 0.4838, 0.3275, 0.8449], ["O", "2i", 0.006, 0.8283, 0.4205], ["O", "2i", 0.021, 0.7205, 0.7094], ["O", "2i", 0.0572, 0.6569, 0.0377], ["O", "2i", 0.1416, 0.4567, 0.6026], ["O", "2i", 0.1649, 0.0215, 0.8862], ["O", "2i", 0.2278, 0.0484, 0.367], ["O", "2i", 0.2801, 0.8484, 0.7145], ["O", "2i", 0.3061, 0.2744, 0.9708], ["O", "2i", 0.3681, 0.822, 0.1867], ["O", "2i", 0.4096, 0.1252, 0.6159], ["O", "2i", 0.4606, 0.4624, 0.678]]}}, "values": {"formation_energy_eV_per_atom": -2.112, "energy_above_hull_meV_per_atom": 31, "cohesive_energy_eV_per_atom": 4.96, "band_gap_eV": 5.53, "gap_is_direct": false, "least_direct_gap_eV": 5.56, "density_g_per_cm3": 3.45, "volume_Å3_per_atom": 11.58, "magnetic_order": "none", "dimensions_of_bonding": 3, "is_polar": false, "nearest_neighbours_Å": {"H–O": 0.96, "H–P": 1.4, "P–O": 1.51, "La–O": 2.4}, "neighbours": {"La1 and La2": "9 O at 2.40 to 2.88 Å", "H1": "1 O at 0.98 Å, facing 1 O at 1.78 Å (O–H···O 168°)", "H2": "1 O at 0.97 Å, facing 1 O at 2.08 Å (O–H···O 136°)", "H3": "1 O at 0.99 Å, facing 1 O at 1.71 Å (O–H···O 177°)", "H4": "1 O at 0.96 Å, facing 1 O at 2.28 Å (O–H···O 116°)", "H5, H6 and H7": "1 P at 1.40 to 1.41 Å", "P1, P2 and P3": "1 H at 1.40 to 1.41 Å and 3 O at 1.51 to 1.55 Å", "O1, O2, O5, O6, O9 and O11": "1 P at 1.52 to 1.55 Å and 2 La at 2.45 to 2.82 Å", "O3 and O4": "2 H at 0.96 to 0.99 Å (103 to 106° apart) and 1 La at 2.57 to 2.60 Å", "O7": "1 P at 1.53 Å and 2 La at 2.49 and 2.88 Å", "O8 and O10": "1 P at 1.51 to 1.52 Å and 1 La at 2.40 to 2.47 Å"}, "lowest_mixture_of_other_formulas": [{"formula": "LaPO4", "space_group": "P2_1/c", "share_of_atoms": 0.522, "formation_energy_eV_per_atom": -3.298, "structure_is_from": "the Materials Project"}, {"formula": "(H3PO4)2·H2O", "space_group": "P2_1/c", "share_of_atoms": 0.275, "formation_energy_eV_per_atom": -1.527, "structure_is_from": "the Materials Project"}, {"formula": "H2", "share_of_atoms": 0.145}, {"formula": "PH3", "space_group": "Pnma", "share_of_atoms": 0.058, "formation_energy_eV_per_atom": -0.032, "structure_is_from": "our own calculations"}], "energy_above_that_mixture_meV_per_atom": 31}, "notes_on_the_results": {"notes": ["DFT reaches this structure both by itself and after a learned potential has taken the relaxation's first steps. No distortion of lower symmetry was looked for, except any that an order of spins or orbitals brings, so the crystal may be unstable against one.", "Through its 9 O, each La shares a face with 1 La, edges with 2 La and 2 P, and corners with 4 P. Through its 3 O, P1 shares edges with 2 La, and corners with 2 La. Through their 3 O, P2 and P3 each share an edge with 1 La, and corners with 3 La.", "The formation energy is relative to double hcp La, H₂ molecules, black P (measured enthalpies usually start from red P or else from white P, which lies higher) and O₂ molecules.", "No moments survive from a start with parallel spins.", "The band gap is indirect, from the zone-boundary point k = (0, 0, 0.5) to Γ. The least direct gap lies at the zone-boundary point k = (0, 0, 0.5). Here k is in the reciprocal axes of the conventional cell."]}, "run_times": {"relaxation_and_ground_state": ["The learned potential PET-MAD, first guess at the structure, which DFT may not use (46 atoms): 40 s on 4 vCPUs (AMD EPYC).", "r²SCAN single point, 3 runs (46 atoms): from 16 s (3×3×3 k-mesh, spin-polarised) to 21 s (80 k-points) on 16 vCPUs (AMD EPYC), summing to 55 s.", "r²SCAN relaxation, 4 runs (46 atoms): from 11 s (18 k-points, 2 steps) to 46 s (3×3×3 k-mesh, 16 steps) on 16 vCPUs (AMD EPYC), summing to 2.0 min.", "r²SCAN single point with band energies, 2 runs (46 atoms, 3×3×3 k-mesh): 15 s (bands at 22 k-points) and 24 s (bands at 106 k-points) on 16 vCPUs (AMD EPYC).", "Together these used 60 vCPU-minutes."]}}